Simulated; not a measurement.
{"formula": "Sb2Te3", "space_group": "Fdd2", "property": "orbital make-up of the electronic states", "method": {"name": "r²SCAN+rVV10, with Löwdin's projections of the states", "program": "our DFT code", "known_error": "In our tests on 61 crystals, our DFT code and VASP agreed within 0.05 eV on a centre and 1 point on a share nine times in ten, but another choice of orbitals often changes a share by 10 to 60% of itself, and typically moves a centre by 0.1 eV, or by 0.3 for an early metal's d and 0.7 for a metal's p."}, "notes": ["Our DFT code projects the states on free atoms' orbitals, made orthogonal by Löwdin's method, and our own script averages over energy, so counts and shares are approximate.", "A shell's centre is the mean energy of the middle 80% of its filled states, over all its element's atoms, and its marks are the means around their 10% and 90% points. Its count includes its share of the bonds, so a formally empty shell has one too.", "Energies are from the Fermi level, and states are counted down to −17 eV. A shell may have gaps between its marks, so its centre is a mean and needn't be a level. Weight in a distant band can pull a mark far out, and the centre too.", "Densities of states are of both spins, and are converged to about 5%, except beside narrow peaks and in dips. Those at the Fermi level are averaged over about 0.1 eV, so beside a steep edge they take in its tail.", "The rest of the states lies in shells that aren't named, such as most elements' outer s, or in no orbital, as between the atoms.", "These states are calculated without spin–orbit coupling, which would split Sb 5p and Te 5p."], "caution": "The crystal's structure or ground state is in some doubt; see the notes after the results.", "structure": {"cell": {"a": 13.373, "b": 13.768, "c": 7.26}, "sites": [["Sb", "16b", 0.0547, 0.1264, 0], ["Te", "8a", 0, 0, 0.6587], ["Te", "16b", 0.1051, 0.2001, 0.3895]], "relaxed_in": "r²SCAN+rVV10", "starting_structure": "a calculated one from the Alexandria database"}, "values": {"filled_shells": {"Sb 5s": {"electrons_per_atom": 1.9, "centre_eV": -9.15, "lower_mark_eV": -12.8, "upper_mark_eV": -2.9}, "Sb 5p": {"electrons_per_atom": 2.8, "centre_eV": null, "lower_mark_eV": null, "upper_mark_eV": -1.6}, "Te 5s": {"electrons_per_atom": 1.9, "centre_eV": -11.16, "lower_mark_eV": -13.0, "upper_mark_eV": -6.9}, "Te 5p": {"electrons_per_atom": 4.2, "centre_eV": -2.73, "lower_mark_eV": -6.0, "upper_mark_eV": -0.8}}, "states_at_the_fermi_level_per_eV_per_atom": 0.04, "mean_states_per_eV_per_atom_in_ranges_from_the_fermi_level": {"−1.5 to 0 eV": 0.55, "−0.3 to 0 eV": 0.1, "0 to 0.3 eV": 0.15, "0 to 1.5 eV": 0.4}, "shares_at_the_fermi_level_percent": {"Te 5p": 49, "Sb 5p": 37, "Sb 5s": 8, "Te 5s": 3, "the rest": 3}, "states_at_the_fermi_level_per_eV_per_atom_of_its_element": {"Sb 5s": 0.008, "Sb 5p": 0.038, "Te 5s": 0.002, "Te 5p": 0.033}}, "ground_state": {"method": "r²SCAN+rVV10", "program": "our DFT code", "energy_above_hull_meV_per_atom": 92, "magnetic_order": "none"}, "notes_on_the_results": {"notes": ["Part of Sb 5p lies far down, among the s bands, which pull its lower mark down to −9.5 eV, and can pull its centre too, which comes out at −3.92 eV, so neither is given as a value.", "Within 1.5 eV of the Fermi level the density of states, per eV and atom and averaged over about 0.1 eV, is highest (0.81) at −1.25 eV. Within 1.5 eV of the Fermi level it is lowest (0.030) at −0.05 eV.", "The remaining notes are on the crystal's structure and ground state.", "The crystal lies 92 meV per atom above another structure of this formula, a measured one (COD 9007590) in space group R-3m, whose strongest bonds, judged by their lengths, form layers.", "The ground state's bands, in r²SCAN+rVV10, touch or overlap only slightly, and that functional can close a real gap.", "Spin–orbit coupling takes the ground state's density of states at the Fermi level from 0.04 to 0.07 per eV per atom."]}, "run_times": {"this_property": ["Our DFT code, r²SCAN+rVV10 single point with density of states (10 atoms, 5×5×5 k-mesh, 12×12×12 k-mesh for the density of states): 91 s on 16 vCPUs (AMD EPYC)."]}}